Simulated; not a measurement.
{"formula": "C14H10Br2N2", "space_group": "P2_1/c", "property": "electric field gradients and quadrupole couplings", "method": {"name": "r²SCAN+rVV10", "program": "dft", "known_error": "In our tests on 74 crystals, 83 quadrupole couplings of various elements lay typically 10% from the measured ones, and within 25% four times in five, though small ones can be far off."}, "notes": ["The gradients are for atoms at rest. Vzz is the tensor's principal value of largest size. A coupling is the size of eQVzz/h, for the isotope's tabulated quadrupole moment Q (Stone, IAEA, INDC(NDS)-0833, 2021). A site's number counts its element's sites in the structure's order.", "Our tests had no ²H, and no ¹⁴N in a molecule. Where water or a CH₃, NH₃ or NH₄ group turns, a measured coupling is an average, and can be far smaller.", "The remaining notes are on the crystal's structure and ground state.", "In a crystal of molecules, the gap in r²SCAN+rVV10 was typically 35 to 45% narrower than by G₀W₀ in our tests."], "structure": {"cell": {"a": 6.81, "b": 3.885, "c": 23.131, "beta": 90.05}, "sites": [["C", "4e", -0.0119, 0.0864, 0.3228], ["C", "4e", 0.0496, 0.2318, 0.4387], ["C", "4e", 0.1264, 0.6783, 0.5868], ["C", "4e", 0.1575, 0.7523, 0.645], ["C", "4e", 0.1648, 0.0013, 0.349], ["C", "4e", 0.2004, 0.069, 0.4076], ["C", "4e", 0.3804, 0.529, 0.9368], ["H", "4e", 0.0359, 0.5283, 0.2224], ["H", "4e", 0.0768, 0.2198, 0.9841], ["H", "4e", 0.2389, 0.551, 0.5614], ["H", "4e", 0.2949, 0.6847, 0.6658], ["H", "4e", 0.4879, 0.6856, 0.9138], ["N", "4e", 0.4125, 0.0638, 0.4895], ["Br", "4e", 0.3613, 0.7029, 0.8013]], "relaxed_in": "r²SCAN+rVV10", "starting_structure": "a measured one from the Crystallography Open Database"}, "values": {"sites": {"C1": {"Vzz_1e21_V_per_m2": 2.52, "asymmetry": 0.28}, "C2": {"Vzz_1e21_V_per_m2": 3.19, "asymmetry": 0.27}, "C3": {"Vzz_1e21_V_per_m2": 3.14, "asymmetry": 0.03}, "C4": {"Vzz_1e21_V_per_m2": 3.29, "asymmetry": 0.1}, "C5": {"Vzz_1e21_V_per_m2": -3.45, "asymmetry": 0.7}, "C6": {"Vzz_1e21_V_per_m2": 2.1, "asymmetry": 0.27}, "C7": {"Vzz_1e21_V_per_m2": 3.4, "asymmetry": 0.15}, "H1": {"Vzz_1e21_V_per_m2": 2.87, "asymmetry": 0.06, "isotope": "2H", "quadrupole_coupling_size_MHz": 0.198, "highest_NQR_line_MHz": 0.152}, "H2": {"Vzz_1e21_V_per_m2": 2.86, "asymmetry": 0.05, "isotope": "2H", "quadrupole_coupling_size_MHz": 0.198, "highest_NQR_line_MHz": 0.151}, "H3": {"Vzz_1e21_V_per_m2": 2.79, "asymmetry": 0.07, "isotope": "2H", "quadrupole_coupling_size_MHz": 0.193, "highest_NQR_line_MHz": 0.148}, "H4": {"Vzz_1e21_V_per_m2": 2.86, "asymmetry": 0.06, "isotope": "2H", "quadrupole_coupling_size_MHz": 0.197, "highest_NQR_line_MHz": 0.151}, "H5": {"Vzz_1e21_V_per_m2": 2.7, "asymmetry": 0.05, "isotope": "2H", "quadrupole_coupling_size_MHz": 0.187, "highest_NQR_line_MHz": 0.142}, "N": {"Vzz_1e21_V_per_m2": -10.3, "asymmetry": 0.08, "isotope": "14N", "quadrupole_coupling_size_MHz": 5.07, "highest_NQR_line_MHz": 3.91}, "Br": {"Vzz_1e21_V_per_m2": 73.1, "asymmetry": 0.09, "Vzz_axis": "towards a neighbouring C", "isotope": "79Br", "quadrupole_coupling_size_MHz": 546, "highest_NQR_line_MHz": 273}}}, "ground_state": {"method": "r²SCAN+rVV10", "program": "dft", "energy_above_hull_meV_per_atom": 359, "magnetic_order": "none"}, "notes_on_the_results": {"notes": ["Among the atoms of Br, Vzz lies along 2 different directions.", "By Löwdin's projections, Br's p orbital along the axis of Vzz holds 1.21 electrons, and the two across it 1.94 each on average. These counts move charge from anions to cations, so they compare only between sites with like neighbours, and to about 0.03 electron. In our tests such counts followed large changes of a gradient, but not always those of about 10%.", "The remaining notes are on the crystal's structure and ground state.", "Its volume ends 7% smaller than in the measured structure from which it began. The calculation leaves out thermal and zero-point expansion."]}, "run_times": {"this_property": ["r²SCAN+rVV10 single point with electric field gradients (56 atoms, 60 k-points): 19 s on 16 vCPUs (AMD EPYC).", "r²SCAN+rVV10 single point (56 atoms, 60 k-points): 29 s on 16 vCPUs (AMD EPYC).", "Together these used 13 vCPU-minutes."]}}